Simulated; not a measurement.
{"series": "The antiphase boundary on (1 1 0) in zinc-blende InAs, by normal strain", "what_changes": "the normal strain", "about": "These values are gathered from the members' own records, and the series may have further members that aren't given here. A pair of members is compared in the methods that have both. The methods disagree on it if two put it in opposite orders, each by more than any stated margin, and it's otherwise too close to tell if one is within that margin. Signs are counted likewise. A percentage is null where the mean size is within the margin. Agreement between methods doesn't show that they're right.", "quantities": [{"quantity": "the fault's energy, in mJ/m²", "methods_and_checks": [{"for": ["−3% of normal strain", "+3% of normal strain"], "about": "r²SCAN relaxed a member in the DFT code, with plane waves and PAW, and any other functional is a single point on that structure, scaled to its own volume but for HSE06 and TASK. The strain lies along the normal, with the plane's lattice held, and the crystal free to shear. Every functional's energy is at r²SCAN's constant normal stress, and counts the work done against that, which is most of the strain's effect, so their agreement on it says little. Boundaries of this sort haven't been checked against measurements. The effect of strain or of carriers hasn't been checked against measurements."}, {"for": ["none"], "about": "r²SCAN relaxed a member in the DFT code, with plane waves and PAW, and any other functional is a single point on that structure, scaled to its own volume but for HSE06 and TASK. Boundaries of this sort haven't been checked against measurements."}], "members": [{"member": "−3% of normal strain", "note": "In HSE06 the DFT code warned of gap_may_close. That is a numerical caution on a cell with little or no gap, and not a finding.", "r2SCAN": 453.0, "HSE06": 446.0, "PBEsol": 373.0, "LDA": 379.0}, {"member": "none", "note": "In HSE06 the DFT code warned of gap_may_close. That is a numerical caution on a cell with little or no gap, and not a finding.", "r2SCAN": 440.0, "HSE06": 434.0, "PBEsol": 363.0, "LDA": 370.0}, {"member": "+3% of normal strain", "note": "In HSE06 the DFT code warned of gap_may_close. That is a numerical caution on a cell with little or no gap, and not a finding.", "r2SCAN": 426.0, "HSE06": 421.0, "PBEsol": 351.0, "LDA": 359.0}], "agreement": {"margin": 2.0, "all methods": {"on_each_member's_sign": {"agree": 3, "disagree": 0}, "on_each_pair's_order": {"agree": 3, "disagree": 0}}, "HSE06 against r2SCAN": {"on_each_member's_sign": {"agree": 3, "disagree": 0}, "on_each_pair's_order": {"agree": 3, "disagree": 0}, "mean_difference": -6.0, "mean_absolute_difference_as_percent_of_the_mean_size": 1.4, "mean_absolute_difference_in_changes_between_members_as_percent_of_their_mean_size": 7.4}, "PBEsol against r2SCAN": {"on_each_member's_sign": {"agree": 3, "disagree": 0}, "on_each_pair's_order": {"agree": 3, "disagree": 0}, "mean_difference": -77.3, "mean_absolute_difference_as_percent_of_the_mean_size": 17.6, "mean_absolute_difference_in_changes_between_members_as_percent_of_their_mean_size": 18.5}, "LDA against r2SCAN": {"on_each_member's_sign": {"agree": 3, "disagree": 0}, "on_each_pair's_order": {"agree": 3, "disagree": 0}, "mean_difference": -70.3, "mean_absolute_difference_as_percent_of_the_mean_size": 16.0, "mean_absolute_difference_in_changes_between_members_as_percent_of_their_mean_size": 25.9}}}, {"quantity": "the narrowing of the gap in the repeated cell, in eV", "methods_and_checks": [{"for": ["−3% of normal strain", "+3% of normal strain"], "about": "Repeating the fault confines an edge that it doesn't bind, which lessens a narrowing or makes it negative. A lone fault has no such part. r²SCAN relaxed a member in the DFT code, with plane waves and PAW, and any other functional is a single point on that structure, scaled to its own volume but for HSE06 and TASK. Against 12 measured falls of an exciton's energy at stacking faults, HSE06's narrowing had a median error of 23% (0.03 eV). It was within 15% for six of seven faults in 4H-SiC and 78% too large for the (4,1) fault, and 31 to 52% too small in GaN, ZnO and GaAs. Other boundaries' levels weren't checked. Cells half as long again moved five narrowings by 0.02 eV (14%) on average, and more than doubled 3C-SiC's, which is polar. The effect of strain or of carriers hasn't been checked against measurements."}, {"for": ["none"], "about": "Repeating the fault confines an edge that it doesn't bind, which lessens a narrowing or makes it negative. A lone fault has no such part. r²SCAN relaxed a member in the DFT code, with plane waves and PAW, and any other functional is a single point on that structure, scaled to its own volume but for HSE06 and TASK. Against 12 measured falls of an exciton's energy at stacking faults, HSE06's narrowing had a median error of 23% (0.03 eV). It was within 15% for six of seven faults in 4H-SiC and 78% too large for the (4,1) fault, and 31 to 52% too small in GaN, ZnO and GaAs. Other boundaries' levels weren't checked. Cells half as long again moved five narrowings by 0.02 eV (14%) on average, and more than doubled 3C-SiC's, which is polar."}], "members": [{"member": "−3% of normal strain", "note": "In HSE06 the DFT code warned of gap_may_close. That is a numerical caution on a cell with little or no gap, and not a finding.", "HSE06": 0.229, "r2SCAN": 0.105, "TASK": 0.301}, {"member": "none", "note": "In HSE06 the DFT code warned of gap_may_close. That is a numerical caution on a cell with little or no gap, and not a finding.", "HSE06": 0.308, "r2SCAN": 0.089, "TASK": 0.389}, {"member": "+3% of normal strain", "note": "In HSE06 the DFT code warned of gap_may_close. That is a numerical caution on a cell with little or no gap, and not a finding.", "HSE06": 0.128, "TASK": 0.312}], "agreement": {"margin": 0.01, "all methods": {"on_each_member's_sign": {"agree": 3, "disagree": 0}, "on_each_pair's_order": {"agree": 1, "disagree": 2}}, "TASK against HSE06": {"on_each_member's_sign": {"agree": 3, "disagree": 0}, "on_each_pair's_order": {"agree": 2, "disagree": 1}, "mean_difference": 0.112, "mean_absolute_difference_as_percent_of_the_mean_size": 50.7, "mean_absolute_difference_in_changes_between_members_as_percent_of_their_mean_size": 62.2}, "r2SCAN against HSE06": {"on_each_member's_sign": {"agree": 2, "disagree": 0}, "on_each_pair's_order": {"agree": 0, "disagree": 1}, "mean_difference": -0.172, "mean_absolute_difference_as_percent_of_the_mean_size": 63.9, "mean_absolute_difference_in_changes_between_members_as_percent_of_their_mean_size": 120.3}}}]}